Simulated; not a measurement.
{"formula": "K3Na2InO4", "space_group": "P2_1/c", "property": "orbital make-up of the electronic states", "method": {"name": "r²SCAN, with Löwdin's projections of the states", "program": "our DFT code", "known_error": "In our tests on 61 crystals, our DFT code and VASP agreed within 0.05 eV on a centre and 1 point on a share nine times in ten, but another choice of orbitals often changes a share by 10 to 60% of itself, and typically moves a centre by 0.1 eV, or by 0.3 for an early metal's d and 0.7 for a metal's p."}, "notes": ["Our DFT code projects the states on free atoms' orbitals, made orthogonal by Löwdin's method, and our own script averages over energy, so counts and shares are approximate.", "A shell's centre is the mean energy of the middle 80% of its filled states, over all its element's atoms, and its marks are the means around their 10% and 90% points. Its count includes its share of the bonds, so a formally empty shell has one too.", "What a shell has below the lowest energy that is counted, as in the 2s bands of N, O and F, is left out, so its count can be short.", "Energies are from the valence-band top, and states are counted down to −12 eV, or −17 for K 3p and In 5s. A shell may have gaps between its marks, so its centre is a mean and needn't be a level. Weight in a distant band can pull a mark far out, and the centre too.", "The shares of the highest filled and the lowest empty state are means over any states that are degenerate with them. Those within 0.3 eV can differ, since a flatter band nearby can outweigh that state.", "These states are calculated without spin–orbit coupling, which would split In 5p.", "The remaining notes are on the crystal's structure and ground state.", "The gap in r²SCAN is typically 20 to 30% too narrow, by our tests."], "caution": "Some of these results are doubtful; see the notes after them.", "structure": {"cell": {"a": 7.277, "b": 9.657, "c": 12.321, "beta": 125.39}, "sites": [["K", "4e", 0.0448, 0.2349, 0.1571], ["K", "4e", 0.2735, 0.0094, 0.5115], ["K", "4e", 0.4503, 0.6742, 0.6174], ["Na", "4e", 0.189, 0.5736, 0.7259], ["Na", "4e", 0.2471, 0.162, 0.9919], ["In", "4e", 0.2948, 0.6284, 0.2709], ["O", "4e", 0.0721, 0.7148, 0.0838], ["O", "4e", 0.1481, 0.0303, 0.8076], ["O", "4e", 0.4013, 0.7116, 0.9109], ["O", "4e", 0.4103, 0.0777, 0.2114]], "relaxed_in": "r²SCAN", "starting_structure": "a calculated one from the Materials Project"}, "values": {"filled_shells": {"K 3p": {"electrons_per_atom": 6.0, "centre_eV": -12.72, "lower_mark_eV": -13.1, "upper_mark_eV": -12.3}, "In 5s": {"electrons_per_atom": 0.8, "centre_eV": -5.38, "lower_mark_eV": -16.5, "upper_mark_eV": -3.6}, "In 5p": {"electrons_per_atom": 0.9, "centre_eV": -1.61, "lower_mark_eV": -1.8, "upper_mark_eV": -1.4}, "O 2p": {"electrons_per_atom": 5.2, "centre_eV": -0.73, "lower_mark_eV": -2.2, "upper_mark_eV": -0.2}}, "shares_within_0.3_eV_of_the_valence_band_top_percent": {"O 2p": 95, "the rest": 5}, "shares_within_0.3_eV_of_the_conduction_band_bottom_percent": {"O 2p": 11, "In 5s": 6, "In 5p": 1, "the rest": 83}, "shares_of_the_highest_filled_state_percent": {"O 2p": 96, "the rest": 4}, "shares_of_the_lowest_empty_state_percent": {"O 2p": 7, "In 5s": 5, "In 5p": 1, "the rest": 87}}, "ground_state": {"method": "r²SCAN", "program": "our DFT code", "energy_above_hull_meV_per_atom": 0, "magnetic_order": "none"}, "notes_on_the_results": {"notes": ["The highest energy at which K 3p holds most of the states is −12.39 eV, with no empty range between that and the next filled states.", "The rest of the states lies in shells that aren't named, such as most elements' outer s, or in no orbital, as between the atoms. At the conduction-band bottom it is so large that the named shells are a poor description. Most metals' empty p shells aren't projected on, so their neighbours' counts and shares take in part of that weight."]}, "run_times": {"this_property": ["Our DFT code, r²SCAN single point with density of states (40 atoms, 36 k-points, 288-point k-mesh for the density of states): 2.0 min on 16 vCPUs (AMD EPYC)."]}}